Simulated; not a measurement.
{"formula": "Hg2CdGeF6", "space_group": "C2/m", "property": "electric field gradients and quadrupole couplings", "method": {"name": "r²SCAN+rVV10", "program": "dft", "known_error": "These runs use's own PAW data, which differ from the ground state's."}, "notes": ["The gradients are for atoms at rest. Vzz is the tensor's principal value of largest size. A coupling is the size of eQVzz/h, for the isotope's tabulated quadrupole moment Q (Stone, IAEA, INDC(NDS)-0833, 2021). A site's number counts its element's sites in the structure's order.", "Spin–orbit coupling is left out, which can move the gradients at and beside Hg. In our tests it moved some heavy elements' by next to nothing, and Bi's in Bi₂Se₃ by over half.", "We haven't compared a gradient at Hg with measurement, so the known error doesn't cover it.", "The remaining notes are on the crystal's structure and ground state.", "The gap of a halide in r²SCAN+rVV10 is typically 25 to 35% too narrow, by our tests."], "values": {"sites": {"Hg": {"Vzz_1e21_V_per_m2": 3.97, "asymmetry": 0.29, "Vzz_axis": "at 52° to its shortest bond (to Cd)", "isotope": "201Hg", "quadrupole_coupling_size_MHz": 37.2, "highest_NQR_line_MHz": 18.8}, "Cd": {"Vzz_1e21_V_per_m2": -8.16, "asymmetry": 0.11}, "Ge": {"Vzz_1e21_V_per_m2": -6.48, "asymmetry": 0.04, "isotope": "73Ge", "quadrupole_coupling_size_MHz": 30.7, "highest_NQR_line_MHz": 5.12}, "F1": {"Vzz_1e21_V_per_m2": 14.6, "asymmetry": 0.06}, "F2": {"Vzz_1e21_V_per_m2": 12.8, "asymmetry": 0.32}}}, "structure": {"cell": {"a": 11.544, "b": 5.817, "c": 4.929, "beta": 91.11}, "sites": [["Hg", "4i", 0.2185, 0, 0.8041], ["Cd", "2a", 0, 0, 0], ["Ge", "2d", 0, 0.5, 0.5], ["F", "4i", 0.3769, 0, 0.2806], ["F", "8j", 0.0687, 0.2789, 0.2962]], "relaxed_in": "r²SCAN+rVV10", "starting_structure": "a calculated one from the Alexandria database"}, "ground_state": {"method": "r²SCAN+rVV10", "program": "dft", "energy_above_hull_meV_per_atom": 81, "magnetic_order": "none"}, "run_times": {"this_property": ["r²SCAN+rVV10 single point with electric field gradients (10 atoms, 240 k-points): 43 s on 4 vCPUs (Intel Xeon)."]}}